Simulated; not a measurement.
{"formula": "EuTiO3Cl", "space_group": "C2/m", "property": "lattice thermal conductivity", "of": {"temperature_K": 300}, "method": {"name": "the phonons' Boltzmann equation with three-phonon, four-phonon and isotope scattering but none by spins, and wave-like tunnelling between branches, on forces from r²SCAN", "program": "The DFT code, phono3py 4.13 and FourPhonon 1.3, with our own scripts for the force constants", "known_error": "In our test of r²SCAN near 300 K on 44 crystals that are bonded in three dimensions, it lay typically 13% above single crystals' measured values and 50% above polycrystals', and one in ten was off by a factor of 2. None of those was a metal or a magnet, or held hydrogen."}, "notes": ["The crystal is taken as perfectly ordered, and any mixing of its elements on one kind of site, as in a solid solution, would usually lower the conductivity, and greatly if their masses differ widely.", "The conductivity is a mean over directions, for the perfect lattice as it is at 0 K, whether or not that survives to this temperature.", "The force constants were fitted to the forces in 118 randomly displaced supercells, with Born charges found by perturbation theory with PBEsol+U, on the crystal as relaxed in that, with a U of 8.8 eV on Eu.", "The forces are those of the ferromagnetic state that was calculated, at 0 K. Heat that the spins carry is left out, and so is their scattering of phonons. That scattering would lower the lattice's part, above all where the spins are disordered. In our test at 300 K, MnF₂, MnO and MnTe, and NiO and Fe₂O₃ with a U, came out at 0.7 to 1.4 times their measured conductivities, but Cr₂O₃ at 3.4 times.", "The strongest bonds set the cubic forces' share, which says little of a loosely held atom.", "The carriers' medians are weighted by the heat that each mode carries, and that of the free path needn't be the product of the other two. These medians follow whichever modes still carry the heat, so more scattering can raise them.", "The carriers' speed along a direction is only its part that way, and the figures that name no direction are of the mean.", "Branches are counted from the lowest at each wavevector.", "The phonons' mesh has 750 wavevectors, and a listed mode's share of the heat is that of all its equivalent wavevectors together. The modes nearest Γ also stand for the longer waves that the mesh misses, so their shares, and those of the lowest frequencies, depend on the mesh.", "Tunnelling between branches is in the conductivity, and is left out of the shares of the heat and of the medians.", "The heat capacity and the diffusivity too are the vibrations' alone.", "Wavevectors q are in the reciprocal axes of the conventional cell.", "The remaining notes are on the crystal's structure and ground state.", "r²SCAN puts Eu's filled 4f levels too high, which narrows the gap of a compound of divalent Eu or closes it, and its volume can be 5% too small. It also binds trivalent Eu too weakly, by about 0.6 eV for each Eu atom beyond its usual error, in our test against measurement.", "Beside the open 4f shell of trivalent Ce, Eu or Yb, the gap in r²SCAN usually opens at the 4f levels, and was 4 to 8 times too narrow in our tests on five oxides.", "r²SCAN can choose the wrong magnetic order, or give one to a crystal that really has none."], "caution": "Some of these results are doubtful; see the notes after them.", "structure": {"cell": {"a": 9.778, "b": 3.904, "c": 10.104, "beta": 106.62}, "sites": [["Eu", "4i", 0.2209, 0, 0.2043], ["Ti", "4i", 0.3803, 0, 0.5658], ["O", "4i", 0.168, 0, 0.4389], ["O", "4i", 0.3521, 0, 0.7411], ["O", "4i", 0.4233, 0, 0.3794], ["Cl", "4i", 0.112, 0, 0.9017]], "relaxed_in": "r²SCAN", "starting_structure": "a calculated one from the Materials Project"}, "values": {"conductivity_W_per_m_K": 3.6, "conductivity_by_axis_W_per_m_K": {"a": 3.7, "b": 5.5, "c": 2.0}, "principal_conductivities_W_per_m_K": [1.7, 3.7, 5.5], "isotopically_pure_conductivity_W_per_m_K": 3.7, "conductivity_in_100_nm_grains_W_per_m_K": 2.8, "conductivity_by_axis_within_one_100_nm_grain_W_per_m_K": {"a": 2.7, "b": 4.5, "c": 1.4}, "frequency_below_which_heat_is_carried_in_100_nm_grains_cm-1": {"50%": 75, "90%": 291}, "percent_of_heat_by_the_lowest_three_branches_in_100_nm_grains": 57, "lattice_thermal_diffusivity_mm2_per_s": 1.7, "isochoric_heat_capacity_MJ_per_m3_K": 2.18, "heat_carriers": {"median_free_path_nm": 19, "median_speed_km_per_s": 2.6, "median_lifetime_ps": 7.3, "percent_of_heat_capacity_that_carries_half_the_heat": 1.2}, "heat_carriers_along_the_best_direction": {"median_speed_km_per_s": 2.1, "median_lifetime_ps": 5.1, "percent_of_heat_capacity_that_carries_half_the_heat": 1.6}, "heat_carriers_along_the_worst_direction": {"median_speed_km_per_s": 1.4, "median_lifetime_ps": 10.0, "percent_of_heat_capacity_that_carries_half_the_heat": 0.3}, "frequency_below_which_heat_is_carried_cm-1": {"50%": 58, "90%": 219}, "percent_of_heat_by_frequency_cm-1": {"0 to 50": 43, "50 to 100": 30, "100 to 150": 10, "150 to 200": 6, "200 to 250": 3, "250 to 300": 1, "300 to 350": 2, "350 to 400": 1, "over 400": 4}, "percent_of_heat_by_branch": {"1": 21, "2": 26, "3": 19, "4": 4, "5": 5, "6": 3, "7 to 36": 22}, "modes_that_carry_the_most_heat": [{"branch": 3, "at": "q = (1/5, 0, −1/5)", "equivalent_wavevectors": 2, "frequency_cm-1": 49, "speed_km_per_s": 5.7, "lifetime_ps": 22, "percent_of_heat": 2.6}, {"branch": 1, "at": "q = (1/5, 0, 0)", "equivalent_wavevectors": 2, "frequency_cm-1": 19, "speed_km_per_s": 2.6, "lifetime_ps": 100, "percent_of_heat": 2.5}, {"branch": 3, "at": "q = (1/5, 0, 0)", "equivalent_wavevectors": 2, "frequency_cm-1": 37, "speed_km_per_s": 5.4, "lifetime_ps": 22, "percent_of_heat": 2.4}, {"branch": 2, "at": "q = (0, 1/15, 0)", "equivalent_wavevectors": 2, "frequency_cm-1": 16, "speed_km_per_s": 2.8, "lifetime_ps": 97, "percent_of_heat": 2.2}, {"branch": 1, "at": "q = (0, 1/15, 0)", "equivalent_wavevectors": 2, "frequency_cm-1": 14, "speed_km_per_s": 2.7, "lifetime_ps": 84, "percent_of_heat": 1.8}, {"branch": 2, "at": "q = (0, 0, 1/5)", "equivalent_wavevectors": 2, "frequency_cm-1": 16, "speed_km_per_s": 2.2, "lifetime_ps": 94, "percent_of_heat": 1.7}, {"branch": 3, "at": "q = (1/5, 1/15, 0)", "equivalent_wavevectors": 4, "frequency_cm-1": 49, "speed_km_per_s": 5.1, "lifetime_ps": 10, "percent_of_heat": 1.6}, {"branch": 3, "at": "q = (1/5, 1/15, −1/5)", "equivalent_wavevectors": 4, "frequency_cm-1": 56, "speed_km_per_s": 5.0, "lifetime_ps": 9.9, "percent_of_heat": 1.5}], "heat_capacity_weighted_anharmonic_linewidth_percent_of_frequency": 2.9, "cubic_forces_at_classical_thermal_displacements_percent_of_harmonic": 15, "four_phonon_percent_of_heat_carrying_phonons_scattering": 7, "tunnelling_percent_of_conductivity": 10}, "ground_state": {"method": "r²SCAN", "program": "dft", "energy_above_hull_meV_per_atom": 0, "magnetic_order": "ferromagnetic", "kind_of_order_is_decided_in_this_method": false}, "notes_on_the_results": {"notes": ["The direction of the lowest principal value lies 6° from the normal to a and b.", "The conductivity would be 9% higher without four-phonon scattering, and 3% lower in the relaxation-time approximation.", "Our own correction for the longest sound waves, which phono3py's mesh samples poorly, gives 11% of the conductivity.", "The grains' walls are taken to scatter every phonon. The conductivity in grains includes 0.36 W/(m K) of tunnelling, which was calculated again with the walls' scattering added to the modes' widths. The values by axis within one grain include tunnelling.", "Tunnelling isn't calculated again for the mean values without four-phonon scattering and with one isotope of each element, but is held at 0.36 W/(m K).", "By the fitted force constants, the lowest optical mode at Γ is 81 cm⁻¹, moving the atoms mostly along b, with 78% of its kinetic energy on Eu and 12% on Cl; and the lowest mode of the waves that double the cell, at q = (0, 0, 1/2), is 30 cm⁻¹, moving the atoms mostly along b, with 56% of its kinetic energy on Eu, 20% on Ti and 18% on O. Under 40 cm⁻¹ the fit can be off by tens of cm⁻¹, and can hide a weak instability. A mode can be low because its atoms are heavy, so these shares needn't show which atom is held most loosely.", "A separate calculation of its harmonic spectrum, by frozen waves, found no imaginary mode at its own wavevectors.", "The remaining notes are on the crystal's structure and ground state.", "Its Eu has a moment of about 6 μB, which marks it as trivalent, or nearly so. The real trivalent ion has no moment in its ground state, since its orbital moment, which is left out here, cancels its spin. r²SCAN also puts its one empty majority-spin 4f level at or just above the Fermi level, which closes any real gap or makes it far too narrow.", "The magnetic order is undecided, since the lowest states are too close to rank with confidence.", "The gap depends on the order: in r²SCAN and on the same k-points, another state, with opposed spins and no net moment, has a gap that is 0.06 eV wider."]}, "run_times": {"this_property": ["Drawing of randomly displaced supercells: 2 s on 4 vCPUs (Intel Xeon).", "r²SCAN single point, 122 runs (spin-polarised): from 48 s (36 atoms, 45 k-points) to 4.0 min (36 atoms, 112 k-points) on 16 vCPUs, summing to 2.8 h.", "PBEsol+U single point, 5 runs (12 atoms, spin-polarised): from 9 s (30 k-points, light settings) to 29 s (200 k-points) on 4 vCPUs (AMD EPYC), summing to 75 s.", "PBEsol+U search for the lowest filling of the orbitals, 2 runs (12 atoms, 16 k-points, spin-polarised, light settings): 18 to 66 s each on 4 vCPUs (AMD EPYC).", "PBEsol+U relaxation (12 atoms, 48 k-points, spin-polarised, 6 steps): 20 s on 4 vCPUs (AMD EPYC).", "PBEsol+U single point with band energies, 2 runs (12 atoms, 200 k-points, spin-polarised): 10 s (bands at 33 k-points) and 22 s (bands at 147 k-points) on 16 vCPUs (AMD EPYC).", "PBEsol+U single point with band energies (12 atoms, 200 k-points, bands at 10 k-points, spin-polarised): 20 s on 4 vCPUs (AMD EPYC).", "PBEsol+U DFPT permittivity and Born charges with their ground state (12 atoms, 98 k-points, 128-point k-mesh for the field's response in a reduced basis, 320-point k-mesh for the sum of the electric susceptibility, spin-polarised): 3.5 min on 16 vCPUs (AMD EPYC).", "phono3py and FourPhonon, phonon Boltzmann transport with three-phonon scattering and randomly sampled four-phonon processes, after a fit of force constants to given forces (12 atoms, 750 three-phonon q-points): 7.2 min on 16 vCPUs (AMD EPYC).", "Together these used 48 vCPU-hours."]}}